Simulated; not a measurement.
{"formula": "BaCuSi", "space_group": "P2_13", "property": "surface energy and work function", "of": {"face": "(1 1 0)", "termination": "half a plane of Ba, with BaCuSi at 1.16 Å beneath it as cut"}, "method": {"name": "r²SCAN on a slab", "program": "dft", "known_error": "In our r²SCAN tests, work functions were 0.2 eV too low on average and up to 0.7 (37 faces of 16 crystals), and five elements' mean surface energies within 21% of measurement; compounds' are untested."}, "notes": ["The surface stress is rough: in our test on one face of a metal, it went from 0.8 to 1.9 N/m with the mesh and the thickness.", "The cut leaves half of one plane on each side, and a face that ends in a whole plane can have very different values.", "The slab is bare and stoichiometric. A learned potential (PET-OMat) chose its cut and starting positions, from which r²SCAN relaxed it. A reconstruction may have been missed, and no other thickness was tried."], "values": {"surface_energy_J_per_m2": 0.72, "work_function_eV": 2.0, "tensile_surface_stress_averaged_over_directions_N_per_m": 0.6, "outer_atoms_move_out_from_slab_middle_A": {"Ba": -0.13}}, "structure": {"cell": {"a": 6.618}, "sites": [["Ba", "4a", 0.1244, 0.1244, 0.1244], ["Cu", "4a", 0.3983, 0.3983, 0.3983], ["Si", "4a", 0.8413, 0.8413, 0.8413]], "relaxed_in": "r²SCAN", "starting_structure": "a calculated one from the Alexandria database", "slab": {"atoms": 36, "thickness_A": 14.0, "surface_cell": {"a": 6.62, "b": 9.36, "gamma": 90.0}}}, "ground_state": {"method": "r²SCAN", "program": "dft", "energy_above_hull_meV_per_atom": 21, "magnetic_order": "none"}, "notes_on_the_results": {"notes": ["The cut breaks 12.9 Ba–Ba (4.05 Å), 12.9 Ba–Cu (3.14 to 3.50 Å), 6.5 Ba–Si (3.41 Å) and 3.2 Cu–Si (2.37 Å) bonds per nm², for the two new faces together.", "Another cut of this face gives 0.82 J/m², as the mean of its two sides."]}, "run_times": {"this_property": ["The learned potential PET-OMat, first guess at the structure, which DFT may not use (12 atoms): 12 s on 4 vCPUs (AMD EPYC).", "The learned potential PET-OMat, screening and relaxations of candidate slabs, 3 runs (at most 112 atoms): from 51 s (1 face) to 3.2 min (8 faces) on 16 vCPUs, summing to 5.1 min.", "r²SCAN relaxation in a fixed cell, 5 runs (cell with vacuum): from 41 s (24 atoms, 36 k-points, 5 steps) to 2.1 min (48 atoms, 18 k-points, 6 steps) on 16 vCPUs, summing to 6.4 min.", "r²SCAN single point, 7 runs: from 46 s (24 atoms, 81 k-points, cell with vacuum) to 4.2 min (48 atoms, 36 k-points, cell with vacuum) on 16 vCPUs, summing to 9.8 min.", "r²SCAN single point (12 atoms, 792 k-points): 3.4 min on 4 vCPUs (Intel Xeon Platinum 8488C).", "Together these used 5.9 vCPU-hours.", "These runs were for 5 cuts of its faces together."]}}